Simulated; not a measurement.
{"material": "amorphous Zn₇₈Hf₂₂ oxide", "family": "amorphous oxide semiconductors", "design": {"base": "Zn", "second": "Hf", "second_percent": 22, "third": null, "third_percent": 0, "fourth": null, "fourth_percent": 0}, "nominal_atomic_percent": {"Hf": 9.91, "O": 54.95, "Zn": 35.14}, "method": "One cell of this glass, which learned potentials quenched from the melt and DFT then relaxed. One cell's values scatter about the glass's. Springs kept the hot anions from pairing. So fast a quench leaves more disorder than a real glass has, and the composition may really crystallise or unmix. VASP then calculated the cells in r²SCAN+rVV10 at one k-point, without spin. A cell counts as relaxed if no force is over 0.15 eV/Å. A learned potential proposes how the ions follow a strain or a field, and directions in which it slides are pinned. That can leave one cell's modulus a fifth too high. The moduli are Voigt's averages, an upper bound. Neighbours are counted within 1.32 times the cation's usual distance to its three nearest anions, and their means are over the cations. The mean bond length averages each kind of bond's median. The formation energy is from the elements' crystals and molecules, whose runs had their own cutoff and k-meshes, with no correction. The electrons' responses are plain r²SCAN's. ε∞ is from our DFT code, by perturbation theory on a 3×3×3 mesh, with the cells as VASP had relaxed them. The ions' part of κ is VASP's, with Born charges from a finite field at one k-point. The spectrum is VASP's, of independent electrons on a 3×3×3 mesh, with the empty bands raised by HSE06's shift. Tauc's line is fitted where α is 30,000 to 200,000 per cm, and no gap is given where it ends well below the cells' lowest transitions. The index is at 633 nm, from our DFT code's ε∞, with that spectrum's dispersion.", "check_against_measurements": {"summary": "Against measurements on dense films and bulk glasses of oxides and oxynitrides, this method's mean error, and its root-mean-square error in a change, were: density 1% low and 5% (45 cases); Young's modulus 18% low and 21% (29 cases); index 1% high and 3% (34 cases); dielectric constant κ 3% low and 37% (76 cases); Tauc gap 13% low and 23% (31 cases, and 1 with no value). Over amorphous materials of all sorts, they were 1% high and 2% for 50 bond lengths, and 1% high and 13% for 53 coordination numbers. No formation energy or thermal conductivity was compared. Those cases had ε∞ from VASP's finite field at one k-point, so the index and κ with our DFT code's ε∞ haven't been compared with measurements.", "properties": {"density": {"bar": "met", "least_change_taken_as_resolved": "12%"}, "Young's modulus": {"bar": "missed, with an error in a change of 21% (23% among films), against a bar of 11% and 64% for predicting no change", "least_change_taken_as_resolved": "26%"}, "refractive index": {"bar": "missed, with an error in a change of 4.1% among films, against a bar of 3.5% and 19% for predicting no change", "least_change_taken_as_resolved": "7%"}, "dielectric constant κ": {"bar": "missed, with an error in a change of 37% (45% among films), against a bar of 15% and 90% for predicting no change", "least_change_taken_as_resolved": "57%"}, "mean bond length": {"bar": "missed, with an error in a change of 2.7% among films, against a bar of 2% and 22% for predicting no change", "least_change_taken_as_resolved": "4%"}, "mean coordination number": {"bar": "missed, with an error in a change of 13% (15% among films), against a bar of 10% and 69% for predicting no change", "least_change_taken_as_resolved": "17%"}}}, "atoms_in_the_cell": {"Hf": 10, "O": 55, "Zn": 35}, "density_g_per_cm3": 6.829, "youngs_modulus_gpa": 95.122, "mean_coordination": 4.689, "mean_bond_length_angstrom": 2.021, "formation_energy_ev_per_atom": -2.166, "static_dielectric_constant": 15.742, "refractive_index": 2.092, "bulk_modulus_gpa": 106.806, "shear_modulus_gpa": 35.189, "electronic_dielectric_constant": 4.209, "hse06_gap_between_levels_at_gamma_ev": 3.146, "failures": [], "structure_from_the_learned_potential": {"cubic_cell_side_angstrom": 10.718, "positions_angstrom": {"Hf": [[9.419, 8.651, 0.053], [7.217, 7.016, 1.693], [5.669, 4.218, 3.579], [8.322, 1.488, 7.064], [2.747, 8.625, 6.859], [8.334, 6.104, 8.95], [8.209, 9.619, 4.801], [5.321, 9.471, 1.41], [7.988, 6.184, 5.195], [0.266, 0.928, 4.945]], "O": [[0.815, 4.865, 7.233], [4.065, 4.13, 6.757], [3.448, 8.746, 2.047], [3.269, 8.276, 4.946], [9.538, 4.909, 4.471], [2.336, 2.792, 1.482], [2.389, 0.21, 9.6], [5.0, 4.094, 1.639], [3.781, 6.892, 7.146], [3.891, 4.899, 9.736], [4.131, 5.601, 3.85], [7.718, 0.433, 8.825], [6.01, 8.219, 3.013], [1.871, 2.805, 9.01], [10.132, 4.383, 1.517], [7.193, 5.675, 3.161], [0.666, 8.866, 0.952], [1.451, 2.594, 5.178], [4.686, 10.499, 4.502], [7.386, 5.562, 0.136], [9.513, 2.339, 5.619], [4.586, 9.441, 7.442], [5.29, 7.124, 0.862], [5.154, 9.752, 10.185], [6.804, 8.033, 5.797], [3.806, 1.447, 7.287], [6.474, 4.869, 5.432], [0.696, 8.009, 6.41], [7.508, 2.261, 0.519], [7.601, 10.631, 3.256], [9.58, 0.037, 0.781], [2.148, 8.026, 8.757], [10.285, 9.907, 3.962], [4.438, 2.618, 4.128], [9.244, 7.122, 1.411], [4.736, 2.061, 9.874], [8.86, 6.157, 7.007], [7.399, 9.001, 0.881], [7.068, 2.707, 3.329], [10.074, 1.768, 8.209], [8.016, 8.07, 9.257], [7.135, 2.963, 7.781], [0.994, 6.836, 3.342], [1.452, 10.603, 6.456], [8.899, 7.756, 4.306], [6.976, 0.447, 5.894], [9.483, 4.441, 9.544], [4.937, 0.707, 1.912], [9.413, 10.516, 6.201], [10.229, 6.959, 9.543], [1.782, 0.467, 3.328], [10.077, 1.815, 3.056], [6.323, 6.024, 8.321], [10.378, 9.678, 9.192], [1.965, 5.978, 0.522]], "Zn": [[3.753, 5.729, 5.681], [6.88, 9.552, 9.475], [2.845, 6.4, 9.301], [9.61, 0.732, 9.713], [0.525, 2.925, 2.063], [0.142, 3.552, 8.493], [3.309, 2.655, 5.737], [3.24, 4.545, 0.92], [0.21, 4.068, 5.637], [6.663, 2.018, 9.418], [2.99, 9.754, 3.73], [5.538, 2.352, 1.004], [4.25, 0.208, 8.958], [1.795, 7.514, 1.755], [3.714, 3.334, 8.518], [3.296, 1.685, 2.871], [0.119, 5.551, 0.041], [0.205, 8.075, 4.506], [5.633, 7.631, 7.403], [5.081, 0.336, 6.348], [8.79, 3.146, 3.958], [0.157, 6.589, 7.62], [10.596, 9.529, 7.348], [5.959, 4.37, 7.213], [8.364, 1.084, 1.923], [10.139, 5.905, 2.803], [1.788, 1.18, 7.884], [8.48, 3.919, 0.49], [6.026, 1.059, 3.814], [0.279, 10.388, 2.172], [5.527, 5.729, 10.213], [4.294, 7.031, 2.654], [2.563, 1.838, 10.564], [1.501, 9.311, 9.996], [5.252, 8.633, 4.773]]}}, "structure_relaxed_by_dft": {"cubic_cell_side_angstrom": 10.64, "positions_angstrom": {"Hf": [[9.38, 8.581, 0.053], [7.243, 6.919, 1.7], [5.629, 4.205, 3.562], [8.237, 1.491, 6.976], [2.655, 8.631, 6.827], [8.281, 6.035, 8.874], [8.046, 9.532, 4.652], [5.469, 9.503, 1.593], [7.927, 6.148, 5.156], [0.233, 0.908, 4.901]], "O": [[0.922, 4.853, 7.179], [3.969, 4.138, 6.696], [3.535, 8.702, 2.064], [3.212, 8.145, 4.966], [9.507, 4.907, 4.455], [2.353, 2.764, 1.519], [2.384, 0.183, 9.554], [4.982, 4.138, 1.613], [3.741, 6.863, 7.134], [3.887, 4.819, 9.645], [4.08, 5.562, 3.803], [7.656, 0.423, 8.7], [6.055, 8.069, 3.081], [1.844, 2.772, 9.021], [10.089, 4.306, 1.536], [7.225, 5.535, 3.137], [0.682, 8.82, 0.967], [1.42, 2.587, 5.046], [4.613, 10.354, 4.484], [7.37, 5.494, 0.133], [9.44, 2.343, 5.561], [4.539, 9.4, 7.48], [5.341, 7.094, 0.861], [5.236, 9.793, 10.287], [6.794, 8.021, 5.79], [3.728, 1.441, 7.242], [6.374, 4.903, 5.402], [0.655, 7.972, 6.32], [7.435, 2.246, 0.481], [7.278, 10.466, 3.052], [9.495, 0.078, 0.753], [2.067, 7.922, 8.65], [10.079, 9.859, 3.869], [4.431, 2.597, 4.144], [9.273, 6.987, 1.355], [4.695, 2.044, 9.805], [8.835, 6.075, 6.938], [7.462, 8.876, 0.916], [7.031, 2.683, 3.263], [10.051, 1.732, 8.077], [7.98, 8.014, 9.157], [7.069, 2.98, 7.694], [1.06, 6.819, 3.333], [1.422, 10.518, 6.406], [8.782, 7.689, 4.158], [6.878, 0.523, 5.742], [9.433, 4.39, 9.473], [4.834, 0.781, 1.942], [9.253, 10.412, 6.105], [10.16, 6.911, 9.449], [1.726, 0.423, 3.336], [9.965, 1.772, 3.023], [6.276, 6.002, 8.279], [10.309, 9.622, 9.118], [1.971, 5.959, 0.5]], "Zn": [[3.615, 5.741, 5.621], [6.831, 9.453, 9.397], [2.88, 6.27, 9.022], [9.539, 0.762, 9.618], [0.558, 2.865, 2.089], [0.175, 3.55, 8.433], [3.238, 2.643, 5.705], [3.198, 4.525, 0.903], [0.231, 4.064, 5.606], [6.608, 2.006, 9.322], [2.925, 9.612, 3.711], [5.489, 2.371, 1.01], [4.255, 0.171, 8.979], [1.862, 7.484, 1.726], [3.667, 3.266, 8.432], [3.257, 1.638, 2.911], [0.123, 5.532, 0.074], [0.154, 8.047, 4.423], [5.588, 7.612, 7.404], [5.003, 0.331, 6.313], [8.742, 3.184, 3.885], [0.192, 6.559, 7.575], [10.395, 9.427, 7.278], [5.843, 4.377, 7.175], [8.253, 1.094, 1.916], [10.153, 5.846, 2.795], [1.695, 1.149, 7.886], [8.452, 3.865, 0.513], [5.924, 1.124, 3.88], [0.258, 10.369, 2.119], [5.494, 5.658, 10.183], [4.315, 6.927, 2.545], [2.6, 1.794, 10.541], [1.508, 9.203, 9.925], [5.16, 8.469, 4.777]]}}, "run_times": ["r²SCAN response to a field in our DFT code, 4 runs (100 to 102 atoms): 31 to 37 s each on one H100."]}